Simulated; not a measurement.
{"formula": "Ba4Se3", "space_group": "R-3m", "property": "Bader charges", "method": {"name": "r²SCAN+rVV10, with Bader's analysis of the density", "program": "our DFT code", "known_error": "In our tests on over 100 crystals, our DFT code's and VASP's mean charges of an element differed by 0.01 e in the median, and by about 0.3 e at most, in perchlorates, where our DFT code's match a calculation with all the electrons."}, "notes": ["Sites are numbered by element in the order of the structure's list, and are given only where an element's atoms differ by 0.05 e or more.", "A Bader charge is not an oxidation state: in a salt it's usually smaller, and in an alloy it also counts how the atoms share the space.", "Our own script averages the atoms' charges, and gives any maximum of the density on a bond between two like atoms of a non-metal or metalloid to those atoms.", "Electrons between the atoms, as in an electride, count as an atom's unless the density has a maximum there."], "values": {"mean_charges_e": {"Ba": 1.24, "Se": -1.48}, "charges_of_unlike_sites_e": {"Ba1": 1.07, "Ba2": 1.4}, "mean_basin_volumes_Å3": {"Ba": 35.5, "Se": 43.6}, "electrons_outside_the_atoms_per_formula_unit": 0.51}, "structure": {"cell": {"a": 4.648, "c": 46.374}, "sites": [["Ba", "6c", 0, 0, 0.1227], ["Ba", "6c", 0, 0, 0.374], ["Se", "3a", 0, 0, 0], ["Se", "6c", 0, 0, 0.2501]], "relaxed_in": "r²SCAN+rVV10", "starting_structure": "a calculated one from the Alexandria database"}, "ground_state": {"method": "r²SCAN+rVV10", "program": "our DFT code", "energy_above_hull_meV_per_atom": 45, "magnetic_order": "none"}, "notes_on_the_results": {"notes": ["The density has maxima away from the nuclei, whose 0.51 electrons per formula unit belong to no atom.", "The basins leave out 6% of the cell, where the density is under 0.001 electrons per bohr³ or belongs to no atom."]}, "run_times": {"this_property": ["Our DFT code, r²SCAN+rVV10 single point with Bader charges (7 atoms, 392 k-points): 28 s on 4 vCPUs (AMD EPYC)."]}}